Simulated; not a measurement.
{"formula": "Zr3Ti13", "space_group": "Amm2", "property": "orbital make-up of the electronic states", "method": {"name": "r²SCAN, with Löwdin's projections of the states", "program": "our DFT code", "known_error": "In our tests on 61 crystals, our DFT code and VASP agreed within 0.05 eV on a centre and 1 point on a share nine times in ten, but another choice of orbitals often changes a share by 10 to 60% of itself, and typically moves a centre by 0.1 eV, or by 0.3 for an early metal's d and 0.7 for a metal's p."}, "notes": ["Our DFT code projects the states on free atoms' orbitals, made orthogonal by Löwdin's method, and our own script averages over energy, so counts and shares are approximate.", "A shell's centre is the mean energy of the middle 80% of its filled states, over all its element's atoms, and its marks are the means around their 10% and 90% points. Its count includes its share of the bonds, so a formally empty shell has one too.", "Energies are from the Fermi level, and states are counted down to −17 eV. A shell may have gaps between its marks, so its centre is a mean and needn't be a level. Weight in a distant band can pull a mark far out, and the centre too.", "Densities of states are of both spins, and are converged to about 5%, except beside narrow peaks and in dips. Those at the Fermi level are averaged over about 0.1 eV, so beside a steep edge they take in its tail.", "The rest of the states lies in shells that aren't named, such as most elements' outer s, or in no orbital, as between the atoms. Most metals' empty p shells aren't projected on, so their neighbours' counts and shares take in part of that weight."], "values": {"filled_shells": {"Zr 4d": {"electrons_per_atom": 3.3, "centre_eV": -1.68, "lower_mark_eV": -2.9, "upper_mark_eV": -0.5}, "Ti 3d": {"electrons_per_atom": 2.9, "centre_eV": -1.35, "lower_mark_eV": -2.6, "upper_mark_eV": -0.4}}, "states_at_the_fermi_level_per_eV_per_atom": 0.91, "mean_states_per_eV_per_atom_in_ranges_from_the_fermi_level": {"−1.5 to 0 eV": 1.22, "−0.3 to 0 eV": 0.74, "0 to 0.3 eV": 1.45, "0 to 1.5 eV": 1.87}, "shares_at_the_fermi_level_percent": {"Ti 3d": 76, "Zr 4d": 14, "the rest": 10}, "states_at_the_fermi_level_per_eV_per_atom_of_its_element": {"Zr 4d": 0.67, "Ti 3d": 0.86}}, "structure": {"cell": {"a": 6.003, "b": 9.493, "c": 10.371}, "sites": [["Zr", "2a", 0, 0, 0], ["Zr", "4c", 0.2545, 0, 0.2614], ["Ti", "2a", 0, 0, 0.51], ["Ti", "2b", 0.5, 0, 0.0016], ["Ti", "2b", 0.5, 0, 0.5096], ["Ti", "4c", 0.2511, 0, 0.7488], ["Ti", "4d", 0, 0.2449, 0.8346], ["Ti", "4e", 0.5, 0.2398, 0.8419], ["Ti", "8f", 0.2554, 0.2445, 0.5866]], "relaxed_in": "r²SCAN", "starting_structure": "a calculated one from the Alexandria database"}, "ground_state": {"method": "r²SCAN", "program": "our DFT code", "energy_above_hull_meV_per_atom": 56, "magnetic_order": "none"}, "notes_on_the_results": {"notes": ["Within 1.5 eV of the Fermi level the density of states, per eV and atom and averaged over about 0.1 eV, is highest (2.25) at +0.95 eV. Within 1.5 eV of the Fermi level it is lowest (0.70) at −0.25 eV."]}, "run_times": {"this_property": ["Our DFT code, r²SCAN single point with density of states (16 atoms, 150 k-points, 1,100-point k-mesh for the density of states): 2.1 min on 16 vCPUs (Intel Xeon)."]}}